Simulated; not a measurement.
{"formula": "AlTi2O5", "space_group": "Cmcm", "property": "magnetic ground state among collinear orders", "method": {"name": "r²SCAN", "program": "dft", "known_error": "On oxides and halides that come out as metals without a U in our tests, it told rightly whether a magnet has a net moment or is an antiferromagnet in 25 of 44, and gave moments to 32 of 38 that have no magnetic order. Its competing phases and elements may have used one too. Put on one zero, their energies agreed within 0.13 meV per atom in nine of ten, but about one magnetic run in fifty ended in another state."}, "notes": ["The moments are spins alone, and a site's is that within a sphere whose radius is about 0.4 of its atom's shortest bond.", "The polarisation is averaged over about 0.1 eV.", "Without a U, r²SCAN can turn an insulating oxide or halide with moments into a metal.", "r²SCAN can give a metal moments that are too large, or that the real one lacks, and can choose the wrong order."], "caution": "Some of these results are doubtful; see the notes after them.", "values": {"magnetic_order": "ferromagnetic", "kind_of_order_is_decided_in_this_method": true, "net_moment_μB_per_formula_unit": 1.0, "magnetisation_T": 0.13, "site_moments_μB": {"Ti": 0.34}, "spin_polarisation_at_fermi_level_percent": 100, "whole_band_gap_of_the_insulating_spin_eV": 4.01, "list_of_orders": [{"order": "parallel spins", "energy_meV_per_magnetic_atom": 0}, {"order": "spins opposed in none of the Ti–Ti pairs at 2.89 Å, all at 3.24 Å, none at 3.47 Å, none at 3.71 Å and none at 7.27 Å", "energy_meV_per_magnetic_atom": 4.8}, {"order": "spins opposed in none of the Ti–Ti pairs at 2.89 Å, half at 3.24 Å, none at 3.47 Å, all at 3.71 Å and all at 7.27 Å", "energy_meV_per_magnetic_atom": 18.6}, {"order": "spins opposed in none of the Ti–Ti pairs at 2.89 Å, half at 3.24 Å, none at 3.47 Å, all at 3.71 Å and none at 7.27 Å", "energy_meV_per_magnetic_atom": 19.3}]}, "structure": {"cell": {"a": 3.714, "b": 9.712, "c": 9.615}, "sites": [["Al", "4c", 0, 0.1915, 0.25], ["Ti", "8f", 0, 0.1319, 0.5693], ["O", "4c", 0, 0.7415, 0.25], ["O", "8f", 0, 0.0542, 0.1182], ["O", "8f", 0, 0.3127, 0.085]], "relaxed_in": "r²SCAN", "starting_structure": "a calculated one from the Alexandria database"}, "ground_state": {"method": "r²SCAN", "program": "dft", "energy_above_hull_meV_per_atom": 28}, "notes_on_the_results": {"notes": ["By their coarse meshes of k-points, the list's energies can be several meV off.", "The pairs that O bridges at over 140° are Ti–O–Ti at 3.71 Å (147°).", "This is the lowest state found from 15 collinear starts. The list's distances and energies, per Ti, are from rougher runs with fewer k-points, on the structure relaxed from parallel spins. With the full k-points, and relaxed only where that promised a gain, the best other state lies 4.8 meV per Ti higher. The list leaves out further states, from +32 up.", "It is a half-metal, with its gap in the minority spin."]}}